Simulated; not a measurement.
{"formula": "Cu2GaAlO4", "space_group": "P-3m1", "property": "point defect", "of": {"defect": "Mg on Ga's site"}, "method": {"name": "HSE06 supercell at one k-point, with the atoms held where r²SCAN left them after a search in PBEsol, and corrected for its size", "program": "VASP 6.6.1, with our DFT code for the band gap and the permittivities, and pydefect 0.10.1 for the correction"}, "notes": ["Charges from +1 to −1 were calculated, in a supercell of 96 atoms whose images lie 10.1 Å apart. There, at one mean-value k-point, away from Γ, VASP relaxed eight defect structures with PBEsol, and then, with r²SCAN, the best at each charge that the defect held. A relaxation stops, often at its first step in the second functional, once it is predicted to gain under 4 meV more in the first or 8 meV in the second, and that gain is counted. One that runs out of steps may have up to 50 meV left. The size correction (after Kumagai and Oba) uses a static permittivity of 6.8 to 10.7 by axis.", "Only the nearest neighbours are listed, so longer bonds may be left out.", "The remaining notes are on the crystal's structure and ground state.", "r²SCAN binds monovalent Cu in oxides too weakly against divalent Cu and the metal, by about 0.1 eV for each Cu atom in our test against measurement. So it makes Cu₂O unstable against CuO and Cu, though the real one is stable.", "r²SCAN puts Cu's and Ag's filled d levels too high, so such a compound's gap is typically 0.8 to 1.5 eV too narrow, and can close."], "caution": "Some of these results are doubtful; see the notes after them.", "values": {"host_band_gap_eV": 2.89, "stable_charges": [0, -1], "transition_levels": [{"charges": "0/-1", "above_valence_band_eV": null, "below_conduction_band_eV": null}]}, "structure": {"cell": {"a": 2.905, "c": 11.375}, "sites": [["Cu", "2d", "1/3", "2/3", 0.2534], ["Ga", "1a", 0, 0, 0], ["Al", "1b", 0, 0, 0.5], ["O", "2d", "1/3", "2/3", 0.0905], ["O", "2d", "1/3", "2/3", 0.4167]], "relaxed_in": "r²SCAN", "starting_structure": "a calculated one from the Open Quantum Materials Database"}, "ground_state": {"method": "r²SCAN", "program": "our DFT code", "energy_above_hull_meV_per_atom": 10, "magnetic_order": "none"}, "notes_on_the_results": {"notes": ["VASP then ran HSE06 on two of the defect's structures and on the perfect cell, with the atoms held. Those are the states that were stable in r²SCAN or might become so, and the hybrid hasn't tested any other charge. The valence-band top is the perfect cell's highest level, moved by r²SCAN's step from its k-point to the true top, and the gap of 2.9 eV is HSE06's by our DFT code.", "A carrier is widely spread in the hybrid. In so small a cell its exchange with itself and the size correction then make its level too deep, so that isn't settled. In our tests such acceptors came out 0.15 to 0.35 eV deeper than measured.", "As the Fermi level rises through the gap, the defect's charge goes from 0 to −1. (0/−1) isn't settled, and came out 0.40 eV above the valence-band top and 2.48 eV below the conduction-band bottom. No positive state was found to be stable in the gap.", "Counting from the valence-band top, the study from r²SCAN's energies, in the same gap, has (0/−1) not settled.", "At a charge of −1, it has 6 O at 2.03 Å, where Ga had 6 O at 1.97 Å. At a charge of 0, with one unpaired electron and 53% of the atoms' spin on five Cu, it has 6 O at 2.01 Å, where Ga had 6 O at 1.97 Å.", "At a charge of 0 a carrier has a wide orbital, which in so small a cell gains up to 0.13 eV too much by exchange with itself, so it may be bound that much less. At a charge of 0 the structure wasn't relaxed in the hybrid, and may spread the hole too far in so polar a crystal, so its level may be deeper.", "HSE06 often makes so wide a gap too narrow, by a few tenths of an eV or, in the widest, by over 2 eV, so levels may lie further from one edge or both than is given, and one just inside the true gap may be missed."], "on_the_method": {"known_error": "Only two deep acceptors' levels were checked, which were 0.06 and 0.13 eV deeper than measured."}}, "run_times": {"this_property": ["Our DFT code, r²SCAN single point (8 atoms, 128 k-points): 5 s on 4 vCPUs (AMD EPYC).", "Our DFT code, HSE06 single point with band energies (8 atoms, 128 k-points, bands at 3 k-points): 24 s on 16 vCPUs (AMD EPYC).", "Our DFT code, r²SCAN single point with band energies (8 atoms, 300 k-points, bands at 4 k-points): 7 s on 4 vCPUs (AMD EPYC).", "Our DFT code, r²SCAN DFPT Γ-point phonons, permittivity and Born charges with their ground state (8 atoms, 225 k-points, further k-points of its own for the field's response): 20 s on 16 vCPUs (AMD EPYC).", "pydefect, finite-size charge corrections, 11 runs: 2 to 3 s each on 4 vCPUs (AMD EPYC), summing to 30 s.", "Its runs, timed or not, include those on the perfect crystal, and the semilocal search for the defect's structures."]}}